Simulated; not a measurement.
{"formula": "Ni5Ir", "space_group": "C2/m", "property": "Mössbauer parameters", "of": {"nucleus": "193Ir"}, "method": {"name": "r²SCAN", "program": "dft", "known_error": "These runs use the DFT code's usual PAW data, as the ground state did."}, "notes": ["The hyperfine field rests on the calculated magnetic order, leaves out its orbital and dipolar parts, which can be as large, and isn't given as a value. It has hardly been tested at this nucleus, and may be several times off.", "Spin–orbit coupling is left out, which can move the gradients at and beside Ir. In our tests it moved some heavy elements' by next to nothing, and Bi's in Bi₂Se₃ by over half.", "The gradients are those of the magnetic state, whose order, uneven filling of the orbitals or slight distortion can give a site a gradient or an asymmetry that the structure's symmetry forbids.", "The remaining notes are on the crystal's structure and ground state.", "The magnetic orders were compared without spin–orbit coupling, which is strong on Ir, and can change which is lowest.", "r²SCAN can give a metal moments that are too large, or that the real one lacks, and can choose the wrong order."], "structure": {"cell": {"a": 7.957, "b": 3.57, "c": 5.031, "beta": 108.52}, "sites": [["Ni", "2a", 0, 0, 0], ["Ni", "4i", 0.3329, 0, 0.1612], ["Ni", "4i", 0.3339, 0, 0.6713], ["Ir", "2c", 0, 0, 0.5]], "relaxed_in": "r²SCAN", "starting_structure": "a calculated one from the Alexandria database"}, "values": {"sites": {"Ir": {"isomer_shift_mm_per_s": 0.89, "quadrupole_splitting_mm_per_s": -0.37, "Vzz_1e21_V_per_m2": -2.39, "asymmetry": 0.1, "Vzz_axis": "at 12° to its shortest bond (to Ni)", "contact_hyperfine_field_T": null}}}, "ground_state": {"method": "r²SCAN", "program": "dft", "energy_above_hull_meV_per_atom": 15, "magnetic_order": "ferromagnetic"}, "notes_on_the_results": {"notes": ["The parameters are for atoms at rest. Velocities are for the γ ray of 73 keV. The splitting has the sign of eQVzz, for the ground level's tabulated quadrupole moment Q of +751 mb (Stone, IAEA, INDC(NDS)-0833, 2021).", "At Ir, a coarser mesh of k-points changes the quadrupole splitting by 0.02 mm/s.", "At Ir the calculation gives a contact hyperfine field of −62.8 T, counted as positive along the crystal's net spin moment.", "By Löwdin's projections in the DFT code, Ir's d orbitals hold 8.11 electrons, and dxy + dx²−y² − (dxz + dyz)/2 − dz² is 0.00, with z along the axis of Vzz. These counts move charge from anions to cations, so they compare only between sites with like neighbours, and to about 0.03 electron. A positive imbalance makes Vzz more positive, but uneven p orbitals, which aren't counted, often outweigh it.", "The isomer shift is against Ir metal, from the density at the nucleus by a straight line that is fitted to the measured shifts of 7 sites. So few sites make the known error itself unsure, and five of them are complex ions, which we calculated in salts of our own choice."]}, "run_times": {"this_property": ["r²SCAN single point with electric field gradients (6 atoms, 5,808 k-points, spin-polarised): 96 s on 16 vCPUs (Intel Xeon).", "r²SCAN single point with electric field gradients on a coarser k-mesh as a check (6 atoms, 3,159 k-points, spin-polarised): 1.9 min on 16 vCPUs (Intel Xeon).", "r²SCAN single point (6 atoms, 1,470 k-points, spin-polarised): 57 s on 16 vCPUs (AMD EPYC).", "Together these used 72 vCPU-minutes."]}}